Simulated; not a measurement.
{"formula": "Cs3Pt2O4", "space_group": "Cmcm", "property": "refractive index and optical absorption", "method": {"name": "r²SCAN by independent particles, moved to HSE06's gap, without excitons, local fields, phonons or spin–orbit coupling", "program": "dft", "known_error": "We have no test on magnets, and in our tests on 54 other crystals with direct gaps over 1.2 eV, it missed the refractive index measured below the gap by 3% on average."}, "notes": ["Spin–orbit coupling, which is left out, may change the gap and this spectrum.", "The onsets share the error of HSE06's gap. We have no test on such magnets, and in our tests on 44 magnetic insulators of 3d metals HSE06 missed the measured gap by 0.7 eV on average.", "The remaining notes are on the crystal's structure and ground state.", "The ground state's band edges weren't searched for again with spin–orbit coupling, so its gap with that may be too wide. The ground state's two gaps alone don't show whether spin–orbit coupling has inverted the bands.", "With spin–orbit coupling a gap in r²SCAN is usually too narrow, unless the bands are inverted, so it needn't be nearer the real one than the gap without.", "r²SCAN can choose the wrong magnetic order, or give one to a crystal that really has none."], "caution": "Some of these results are doubtful; see the notes after them.", "structure": {"cell": {"a": 6.433, "b": 10.45, "c": 11.791}, "sites": [["Cs", "4c", 0, 0.2838, 0.25], ["Cs", "8f", 0, 0.3492, 0.5765], ["Pt", "4a", 0, 0, 0], ["Pt", "4c", 0, 0.9313, 0.25], ["O", "16h", 0.1958, 0.0718, 0.616]], "relaxed_in": "r²SCAN", "starting_structure": "a guess, made by putting other elements into another crystal's structure, and relaxing or resizing it with learned potentials"}, "values": {"refractive_index_at_long_wavelengths": 2.6, "electronic_permittivity": 6.77, "refractive_index_at_589_nm": 1.44, "refractive_index_at_589_nm_by_polarisation": {"along a": 2.18, "along b": 1.89, "along c": 0.02}, "birefringence_at_long_wavelengths": 1.401, "birefringence_at_589_nm": 2.164, "abbe_number": null, "onset_of_direct_absorption_at_1_per_μm_eV": 1.12, "onset_above_band_gap_eV": 0.01, "onset_of_direct_absorption_at_10_per_μm_eV": 1.14, "direct_absorption_at_589_nm_per_μm": 1.8, "efficiency_of_an_ideal_solar_cell_0.5_μm_thick_by_direct_absorption_percent": 30.0}, "ground_state": {"method": "r²SCAN", "program": "dft", "energy_above_hull_meV_per_atom": 0, "magnetic_order": "antiferromagnetic"}, "notes_on_the_results": {"notes": ["Every transition is moved up by 0.79 eV, which makes the least direct gap 1.11 eV, as in HSE06. That is also its band gap.", "The transition across r²SCAN's least direct gap is forbidden or nearly so: its Kane energy 2|p|²/m is under 0.01 eV. No transition at that point up to 3.0 eV higher has a mean Kane energy of 1 eV. But absorption is strong just above that gap, so the transition across the least direct gap doesn't describe the edge.", "The polarisations' onsets lie close together: their spread, from where one reaches 1 per μm to where all do, is 0.03 eV.", "Up to 8 eV, the mean ε₂, smoothed by 0.1 eV, has 6 peaks, of which the lowest in energy and the most prominent are 12 at 1.2 eV, 7.8 at 1.7 eV, 5.5 at 6.8 eV and 4.5 at 7.7 eV.", "Light of 589 nm lies above the direct gap, so the index there is the real part of a complex one, which we haven't tested and which can change fast with the wavelength. The mean index rises by 1.3147 from 656 to 486 nm, for an Abbe number of 0.3, which doesn't count, since the crystal absorbs at or near those wavelengths.", "Sunlight (AM1.5G) offers 44.0 mA/cm² above the band gap of 1.11 eV, of which a film 500 nm thick on a mirror, with no reflection at its front, absorbs 40.0. With only the radiative loss of a perfect absorber with that gap, a film's efficiency would be 30.0%. That is as uncertain as the absorption near the edge.", "The shift exceeds the gap that it corrects, so the strength of the absorption near the edge is uncertain. Where that absorption is strong, the index is uncertain too, even at long wavelengths. In a magnet one shift for all transitions is crude, and those within an ion's own shell, which colour many such crystals, are missing. If p, d or f levels of Pt form a band edge, spin–orbit coupling mixes them, which can brighten a weak or forbidden transition, though not one that parity forbids.", "HSE06 can hold up moments and open a false gap in a compound of a 4d or 5d metal that is really a metal, as many ruthenates and molybdates are.", "The remaining notes are on the crystal's structure and ground state.", "In r²SCAN, a gap as narrow as this crystal's is often half the real one, or less."]}, "run_times": {"this_property": ["HSE06 single point with band energies (36 atoms, 12 k-points, bands at 8 k-points, spin-polarised): 87 s on 32 vCPUs (Intel Xeon).", "r²SCAN single point with independent-particle optics (36 atoms, 128 k-points, 362 bands, k·p interpolation between the k-points, spin-polarised): 11 min on 16 vCPUs (Intel Xeon).", "r²SCAN single point with independent-particle optics (36 atoms, 128 k-points, 1 k-point for the optics, 84 empty bands, spin-polarised): 3.6 min on 16 vCPUs (Intel Xeon).", "Together these used 4.6 vCPU-hours."]}}